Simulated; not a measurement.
{"formula": "Cr2Se3S", "space_group": "P3m1", "property": "band gap", "method": {"name": "HSE06, without phonons or spin–orbit coupling", "program": "dft", "known_error": "In our tests on 44 magnetic insulators of 3d metals, HSE06 missed the measured gap, mostly an edge of absorption, by 0.7 eV on average, and was usually too wide."}, "notes": ["Whether the gap is direct is judged in the zone of the magnetic cell, which is 4 times as large as the crystal's primitive cell and folds its bands.", "HSE06 can open a false gap in a magnetic chalcogenide, pnictide or intermetallic compound of V, Cr, Fe, Co or Ni that is really a metal, or make a real gap far too wide: in one of our tests three times the measured one.", "The remaining notes are on the crystal's structure and ground state.", "r²SCAN+rVV10 can choose the wrong magnetic order, or give one to a crystal that really has none."], "caution": "The crystal's structure or ground state is in some doubt; see the notes after the results.", "values": {"band_gap_eV": 0.38, "gap_type": "indirect", "least_direct_gap_eV": 0.55}, "structure": {"cell": {"a": 3.259, "c": 12.705}, "sites": [["Cr", "1a", 0, 0, 0], ["Cr", "1a", 0, 0, 0.4841], ["Se", "1b", "1/3", "2/3", 0.1244], ["Se", "1b", "1/3", "2/3", 0.8756], ["Se", "1c", "2/3", "1/3", 0.6109], ["S", "1c", "2/3", "1/3", 0.3748]], "relaxed_in": "r²SCAN+rVV10", "starting_structure": "a calculated one from the Open Quantum Materials Database"}, "ground_state": {"method": "r²SCAN+rVV10", "program": "dft", "energy_above_hull_meV_per_atom": 182, "band_gap_eV": 0.27, "magnetic_order": "antiferromagnetic"}, "notes_on_the_results": {"notes": ["The remaining notes are on the crystal's structure and ground state.", "A non-collinear magnetic order, of which none was calculated, is likely to be lower.", "In its magnetic order, a distortion strains the crystal by up to 0.8% and shifts atoms by up to 0.02 Å, which is averaged out in the structure that is given.", "Calculated moments can open a gap as narrow as this crystal's in one that is really a metal, as r²SCAN's do in TaSe₂, though a real gap may also be wider."]}, "run_times": {"this_property": ["HSE06 single point with band energies, 6 runs (24 atoms, 20 k-points, spin-polarised): from 2.8 min (bands at 10 k-points) to 4.5 min (bands at 17 k-points) on 32 vCPUs (AMD EPYC), summing to 24 min.", "PBEsol+U single point, 6 runs (24 atoms, 9 k-points, spin-polarised): 16 to 23 s each on 4 vCPUs (AMD EPYC), summing to 2.1 min.", "PBEsol+U search for the lowest filling of the orbitals (24 atoms, 9 k-points, spin-polarised, light settings): 25 s on 4 vCPUs (AMD EPYC).", "HSE06 single point (24 atoms, 20 k-points, spin-polarised): 15 min on 16 vCPUs (AMD EPYC).", "Together these used 17 vCPU-hours."]}}